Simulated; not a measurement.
{"formula": "Sr3Al2Sb4", "space_group": "C2/m", "property": "relaxed structure and formation energy", "method": {"name": "r²SCAN+rVV10", "program": "dft"}, "notes": ["A learned potential took the relaxation's first steps, and DFT finished it. No distortion of lower symmetry was looked for, except any that an order of spins or orbitals brings, so the crystal may be unstable against one.", "The values with spin–orbit coupling rest on a further run, with no atom moved. All the others leave it out.", "The hull is built from a list of measured and predicted phases of these elements, in the same method. Most of those were relaxed by a learned potential and then loosely by DFT, which in a few left the potential's cell as it was.", "A label such as Sr1 counts that element's sites, in the structure's order.", "The formation energy is relative to fcc Sr (ferromagnetic in r²SCAN+rVV10, unlike the real metal; the moments lower that metal by about 8 meV per Sr atom), fcc Al and rhombohedral Sb."], "caution": "Some of these results are doubtful; see the notes after them.", "structure": {"cell": {"a": 16.776, "b": 4.415, "c": 8.085, "beta": 109.47}, "sites": [["Sr", "2a", 0, 0, 0], ["Sr", "4i", 0.1242, 0, 0.5437], ["Al", "4i", 0.3282, 0, 0.017], ["Sb", "4i", 0.2149, 0, 0.2032], ["Sb", "4i", 0.4744, 0, 0.2755]], "relaxed_in": "r²SCAN+rVV10", "before_relaxation": {"source": "a calculated one from the Open Quantum Materials Database", "space_group": "C2/m", "cell": {"a": 16.824, "b": 4.502, "c": 8.061, "beta": 109.32}, "sites": [["Sr", "2a", 0, 0, 0], ["Sr", "4i", 0.1263, 0, 0.5486], ["Al", "4i", 0.3283, 0, 0.0148], ["Sb", "4i", 0.215, 0, 0.2042], ["Sb", "4i", 0.4767, 0, 0.2797]]}}, "values": {"formation_energy_eV_per_atom": -0.843, "energy_above_hull_meV_per_atom": 51, "cohesive_energy_eV_per_atom": 3.57, "band_gap_eV": 0.0, "states_at_fermi_level_per_eV_per_atom": 0.03, "unenhanced_sommerfeld_coefficient_mJ_per_K2_per_mol_of_atoms": 0.08, "density_g_per_cm3": 4.73, "volume_Å3_per_atom": 31.36, "magnetic_order": "none", "formation_energy_with_spin_orbit_eV_per_atom": -0.842, "band_gap_with_spin_orbit_eV": 0.0, "states_at_fermi_level_with_spin_orbit_per_eV_per_atom": 0.04, "dimensions_of_bonding": 3, "is_polar": false, "nearest_neighbours_Å": {"Al–Sb": 2.64, "Sr–Sb": 3.26}, "neighbours": {"Sr1": "6 Sb (4 at 3.26 and 2 at 3.43 Å) and 4 Al at 3.67 Å", "Sr2": "7 Sb (2 at 3.37, 2 at 3.50 and 3 at 3.56 Å)", "Al": "4 Sb (1 at 2.64, 2 at 2.78 and 1 at 2.79 Å), 2 Al at 3.37 Å and 2 Sr at 3.67 Å", "Sb1": "3 Al (2 at 2.78 and 1 at 2.79 Å) and 4 Sr (1 at 3.43 and 3 at 3.56 Å)", "Sb2": "1 Al at 2.64 Å, 6 Sr (2 at 3.26, 2 at 3.37 and 2 at 3.50 Å) and 1 Sb at 3.44 Å"}, "shortest_distances_of_other_pairs_Å": {"Sr–Sr": 3.99}, "lowest_mixture_of_other_formulas": [{"formula": "Sr3AlSb3", "space_group": "Cmce", "share_of_atoms": 0.778, "formation_energy_eV_per_atom": -1.076, "structure_is_from": "the Materials Project"}, {"formula": "AlSb", "space_group": "F-43m", "share_of_atoms": 0.222, "formation_energy_eV_per_atom": -0.238, "structure_is_from": "the Materials Project"}], "energy_above_that_mixture_meV_per_atom": 47}, "notes_on_the_results": {"notes": ["The states at the Fermi level are averaged over about 0.1 eV. Its bands overlap so little that this average may be what gives it most of them, so they and the Sommerfeld coefficient are only rough.", "The crystal lies 51 meV per atom above another structure of this formula, one built by analogy with a form of Sr₃Al₂As₄, in space group C2/c. That structure has a formation energy of −0.893 eV per atom and 32.3 Å³ per atom, and is listed with 18 atoms in its primitive cell. On its own mesh of k-points, that structure's gap is 0.9 eV in r²SCAN+rVV10 (a full calculation, which looks between those k-points, may find it up to 1 eV narrower, or closed).", "No moments survive from a start with parallel spins.", "It has no gap, as the valence and conduction bands overlap, by at least 0.09 eV.", "With spin–orbit coupling it has no gap, as the valence and conduction bands overlap by at least 0.08 eV. Without it there is none, as they overlap by at least 0.09 eV. The two overlaps come from different k-points, so a change in them needn't all be the coupling's.", "Its bands, in r²SCAN+rVV10, touch or overlap only slightly, and that functional can close a real gap."], "on_the_method": {"known_error": "On compounds with a large volume per atom in our tests, it missed measured formation enthalpies by 0.06 eV per atom and volumes by 1.7% on average. Its competing phases and elements may have used any of our builds. Put on one zero, their energies agreed within 0.13 meV per atom in nine of ten, but about one magnetic run in fifty ended in another state."}}, "run_times": {"relaxation_and_ground_state": ["The learned potential PET-MAD, first guess at the structure, which DFT may not use (9 atoms): 16 s on 4 vCPUs (AMD EPYC).", "r²SCAN+rVV10 single point, 2 runs (9 atoms): 10 s (36 k-points, spin-polarised) and 13 s (135 k-points, light settings) on 4 vCPUs (Intel Xeon).", "r²SCAN+rVV10 single point, 2 runs (9 atoms): 7 s (135 k-points, spin-polarised, light settings) and 11 s (405 k-points) on 16 vCPUs (AMD EPYC).", "r²SCAN+rVV10 relaxation, 2 runs (9 atoms): 9 s (80 k-points, 7 steps) and 37 s (160 k-points, 4 steps) on 16 vCPUs.", "r²SCAN+rVV10 single point with band energies, 2 runs (9 atoms, 160 k-points): 8 s (bands at 14 k-points) and 14 s (bands at 216 k-points) on 16 vCPUs (AMD EPYC).", "r²SCAN+rVV10 single point with density of states (9 atoms, 80 k-points, 640-point k-mesh for the density of states): 12 s on 16 vCPUs (AMD EPYC).", "r²SCAN+rVV10+SOC single point with density of states (9 atoms, 80 k-points, 640-point k-mesh for the density of states): 35 s on 16 vCPUs (AMD EPYC).", "r²SCAN+rVV10+SOC single point with band energies (9 atoms, 80 k-points, bands at 11 k-points): 12 s on 16 vCPUs (AMD EPYC).", "Together these used 41 vCPU-minutes."]}}